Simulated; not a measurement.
{"step": "H2O* + I* → HI* + OH*", "face": "D0₂₃-ZrAl₃(110)", "about": "Part of a network of reactions for the thermal atomic layer deposition of ZrAl3 on itself. The slab was cut from the crystal at rev-vdW-DF2's lattice (a = 4.007, c = 17.296 Å), and is 8.6 Å thick, with its lowest 57% of atoms held and Al outermost. In rev-vdW-DF2 it had the lowest surface energy of 26 endings of 5 low-index faces that aren't polar, each in its smallest cell, at chemical potentials midway between those of the film's equilibria with its two neighbouring solids. In rev-vdW-DF2's tests of this slab with Cl, CO and an adatom, a finer k-mesh than the energies' moved an energy of adsorption by up to 0.03 eV (1.9%), a wider cell (where the site was the same) by 0.01 eV (0.7%), and more held layers by 0.05 eV (3.6%), where the percentages are of those energies' mean size. The film is taken to be this form of the crystal, though it may grow in another, or be amorphous.", "method": "Plane-wave PAW DFT in our DFT code. rev-vdW-DF2 made the structures and vibrations, from starts that learned potentials proposed, and r²SCAN+rVV10, optB88-vdW and RPBE are single points on those structures. optB88-vdW is close kin to rev-vdW-DF2, so their agreement shows little, and RPBE has no dispersion, so it binds large fragments too weakly. A star marks what is adsorbed. Each fragment is alone in its cell on a clean face, where a film that grows is crowded and rough. Energies are electronic, with no zero-point energy unless they say so. The slab is Al66Zr18, with its lowest 48 atoms held, in a cell of 1.47 nm² by 25 Å, with a dipole correction. Its k-mesh is 2×2 shifted for structures and 3×3 shifted for energies, which are extrapolated from a Gaussian smearing of 0.2 eV. Each energy had a search for lower electronic states. rev-vdW-DF2's also tested for a magnet, and the other methods have spin only where it found one. Wavenumbers are with the slab held still, so by the reduced mass the stretch of a bond to one of its atoms is too low, by up to about half where that atom is much the lighter. Reactants and products are each at their lowest found, and apart, from runs that aren't among those timed here. Atoms count as bonded within 1.22 times the sum of their covalent radii plus 0.1 Å, and hollows of different stacking aren't told apart.", "search": "The learned potential PET-MAD began 18 scans and 40 guesses with the bonds half made, and refined the lowest, which it also tried at 24 other places. Another learned potential climbed from 32 copies of the lowest tops. DFT tried 1 of the lowest paths, and a lower one may exist. Moves between sites and conformers are taken to be faster than the step. One calculator jumped between all these structures, which is the likely cause of any warning on its trajectory's energy.", "known_errors": ["Against 15 barriers of small molecules on Ru, Rh, Ir and NiAl, derived from measurements (three are those of functionals that match molecular beams, one of them RPBE), the mean absolute error was 0.41 eV (46% of the mean size) in rev-vdW-DF2, 0.50 (55%) in r²SCAN+rVV10, 0.35 (39%) in optB88-vdW and 0.16 (18%) in RPBE. On average rev-vdW-DF2 put the 7 from the gas 0.56 eV (77%) too low, the 5 splittings on the surface 0.29 eV (31%) too low and the 3 recombinations 0.28 eV (22%) too high. In rev-vdW-DF2, 29 differences between them of over 0.2 eV (0.87 on average) were 58% off, and 86% had the right sign. So rev-vdW-DF2 missed our pass mark (0.2 eV and 25%, with differences under 50% off and 85% right in sign). RPBE met it. Trends between faces are barely tested. No measured case had a halogen, a precursor or a large ligand, or was on Mo or a silicide.", "A random 162 steps were searched again on PET-MAD alone, about three times as hard and from another seed. In rev-vdW-DF2 its top was over 0.1 eV lower (about 14% of a typical barrier) in 24, and that much higher in 11. Only 10 of the lower ones were converged saddles that lead to the products, and those were at most 0.5 eV lower.", "As a test of the program alone, VASP made r²SCAN+rVV10 single points on the same structures for 1099 steps of smaller fragments without spin. Its barriers differed from our DFT code's by a mean 0.004 eV (0.6% of their mean size), and by at most 0.03."], "outcome": "The top is a saddle that was converged on DFT's forces, with a negative curvature along its mode. DFT relaxations from its two sides gave the structures before and after it. Those could stop at 0.05 eV/Å, so either may be a shelf and no true minimum.", "top_above_the_reactants_eV": {"rev-vdW-DF2": 0.75, "r²SCAN+rVV10": 0.87, "optB88-vdW": 0.73, "RPBE": 0.9, "range": "0.17 eV, 21% of their mean size (0.14 eV without RPBE)"}, "reaction_energy_eV": {"rev-vdW-DF2": 0.5, "r²SCAN+rVV10": 0.59, "optB88-vdW": 0.46, "RPBE": 0.61, "range": "0.15 eV, 28% of their mean size (0.13 eV without RPBE)", "signs": "agree"}, "rates": {"about": "By transition-state theory, at kT/h over the highest in free energy of the top and the two sides, with no tunnelling, diffusion or count of equivalent paths. Where two fragments meet, a constant is per site, and is to be multiplied by both coverages. The adsorbate's atoms vibrate harmonically on a rigid slab, with imaginary modes and those under 50 cm⁻¹ raised to that, which understates the entropy of what is loosely bound.", "°C": [200, 300, 400], "forward": {"rev-vdW-DF2_zero_point_change_to_the_top_eV": -0.15, "rev-vdW-DF2_prefactor_over_the_top_at_300_°C_per_s": "9.0e+11", "log10_rate_constant_per_s": {"rev-vdW-DF2": [5.6, 6.7, 7.5], "r²SCAN+rVV10": [4.3, 5.6, 6.6], "optB88-vdW": [5.8, 6.8, 7.6], "RPBE": [3.9, 5.3, 6.3], "range": [1.9, 1.5, 1.3], "range_without_RPBE": [1.5, 1.2, 1.0]}}, "backward": {"rev-vdW-DF2_zero_point_change_to_the_top_eV": 0.01, "rev-vdW-DF2_prefactor_over_the_top_at_300_°C_per_s": "3.2e+12", "log10_rate_constant_per_s": {"rev-vdW-DF2": [9.8, 10.3, 10.6], "r²SCAN+rVV10": [9.5, 10.0, 10.4], "optB88-vdW": [9.5, 10.0, 10.4], "RPBE": [9.2, 9.8, 10.2], "range": [0.6, 0.5, 0.4], "range_without_RPBE": [0.3, 0.3, 0.2]}}}, "in_rev-vdW-DF2": {"apart": {"H2O*": "O to 1 Al", "I*": "I to 2 Al", "HI*": "no bond to the slab", "OH*": "O to 2 Al"}, "along_the_path": {"before": {"eV_against_the_top_on_the_structures_mesh": -0.62, "parting_O1–H3_Å": 1.01, "forming_H3–I4_Å": 2.44, "bonded": "O to 1 Al; I to 1 Al"}, "top": {"eV_against_the_top_on_the_structures_mesh": 0.0, "parting_O1–H3_Å": 1.34, "forming_H3–I4_Å": 1.85, "bonded": "O to 2 Al"}, "after": {"eV_against_the_top_on_the_structures_mesh": -0.15, "parting_O1–H3_Å": 2.05, "forming_H3–I4_Å": 1.65, "bonded": "O to 2 Al"}}, "at_the_top": {"bonds_to_the_slab_Å": {"O1–Al(s)": [2.06, 2.09]}, "own_bonds_Å": {"O1–H2": 0.98, "H3–I4": 1.85}, "bader_charge_e": -0.9, "bader_charges_e": {"O1": -1.39, "H2": 0.57, "H3": 0.31, "I4": -0.39}, "work_function_eV": {"clean": 4.21, "with_it": 4.14}, "largest_move_of_a_slab_atom_Å": 0.18, "wavenumbers_cm-1": "554i 15 44 68 155 280 566 609 714 834 1103 3549", "structure_Å": "O1 0.00 0.00 1.41; H2 0.47 -0.47 2.12; H3 -0.94 0.76 1.98; I4 -2.32 1.80 2.67; Al(s) -0.87 -1.19 -0.03; Al(s) 1.21 0.95 -0.02"}}, "run_times": ["a search for a fragment's poses with the learned potential PET-MAD (87 atoms): 123 s on 16 vCPUs (Intel Xeon).", "a search for a step's saddles with the learned potential PET-MAD (88 atoms): 1,869 s on 16 vCPUs (Intel Xeon).", "rev-vdW-DF2 search for a saddle and its ends in our DFT code, with the learned potential PET-MAD choosing the steps (88 atoms): 407 s on 16 vCPUs (Intel Xeon).", "rev-vdW-DF2 relaxation of a slab in our DFT code (84 atoms): 34 s on 16 vCPUs (Intel Xeon).", "rev-vdW-DF2 single point on a slab in our DFT code, with a search for lower electronic states, 3 runs (84 to 88 atoms): 63 to 549 s each on 16 vCPUs (AMD EPYC, Intel Xeon).", "r²SCAN+rVV10 single point on a slab in our DFT code, with a search for lower electronic states, 2 runs (84 to 88 atoms): 93 to 99 s each on 16 vCPUs (AMD EPYC).", "optB88-vdW single point on a slab in our DFT code, with a search for lower electronic states, 2 runs (84 to 88 atoms): 56 to 118 s each on 16 vCPUs (AMD EPYC, Intel Xeon).", "RPBE single point on a slab in our DFT code, with a search for lower electronic states, 2 runs (84 to 88 atoms): 31 to 84 s each on 16 vCPUs (AMD EPYC, Intel Xeon).", "searches for saddles and their ends with a learned potential, and not DFT (88 atoms): 30 s on one shared H100.", "rev-vdW-DF2 force constants of an adsorbate by finite differences in our DFT code (88 atoms): 854 s on 16 vCPUs (Intel Xeon)."]}